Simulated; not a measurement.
{"property": "XPS core-level shifts at a defect", "host": "germanium", "formula": "Ge", "space_group": "Fd-3m", "defect": "N on a site of Ge next to an interstitial O", "symbol": "N_Ge–O_i(-1)", "charge": -1, "series": ["Core-level shifts of O in germanium", "Core-level shifts of N in germanium", "Core-level shifts of the host's atoms around a guest on a site of Ge next to an interstitial O in germanium"], "method": "Every value is calculated by DFT, and not measured, in the plane-wave PAW program VASP 6.6.1. The cell has 216 sites, on the measured lattice (at 298 K, doi:10.1107/S0021889875010965), with one mean-value k-point, a cutoff of 410 eV, a finer grid for the density than usual and the PAW files Ge_GW, N and O. The Ge that gets a hole has Ge_d_GW instead, whose d shell is in the valence, both with the hole and without, but not in the relaxation or the table of atoms. The start is the lowest state of this charge in an earlier search of many sites, shapes and spins, in r²SCAN and HSE06. Its relaxation is in the meta-GGA r²SCAN, as a closed shell. That state's bonds, charges and core levels are used to choose at most three atoms, within 5.5 Å of the defect. On that structure, r²SCAN, the screened hybrid HSE06 and the GGA PBEsol give each one's binding energy as the difference of two total energies (ΔSCF), without and with a whole core hole. Its electron leaves the cell, the valence electrons relax, and the atoms and the other core electrons are held. The hole has no spin, and there is no spin–orbit coupling. Such an energy holds a constant of the PAW file, so only its shift is given, from a reference in the same supercell. Our own code aligns each cell with the perfect one by its far atoms' core levels, and takes out the potential of a charged defect's images, as Kumagai and Oba's point charges (Phys. Rev. B 89, 195205) in the crystal's calculated static permittivity. Bader charges are from critic2, with the smooth valence density summed in the whole density's basins, so they can differ from all-electron ones. The warm-ups start from neutral atoms' density, which in a charged cell draws a harmless warning from VASP's mixer (BRMIX).", "definitions": "A positive shift is to a higher binding energy. It's that between two peaks of one sample, with one Fermi level, in the limit of few defects. A defect that moves the Fermi level also moves all the peaks together, which isn't counted. A charged defect's own potential is counted, with no screening by free carriers or by a nearby defect of the other sign. The initial-state part is from the Kohn–Sham core level in the ground state, and the screening part is the rest, which is negative where the electrons screen the hole better than at the reference. The final state is the one that an SCF with a closed shell reached, and there are no satellites, widths or intensities. Few atoms lie beside a dilute defect, so a shift doesn't show that its peak could be seen. A small v is a vacancy.", "lab_check": "This method missed its lab check, whose mark was a mean miss of 25%. On 36 shifts of a host's atom with one or two known bonds changed, r²SCAN's mean miss was 0.63 eV, or 56% of the measured shifts' mean size (59% in HSE06 and 52% in PBEsol). Of the 34 that were measured at 0.3 eV or more, it gave 33 the right sign and 1 almost no shift, but it gave the smaller shift of Si–H in silicon the wrong sign. All are lines of O, C, Si, Ge or As, so no metal's line was checked, and none was measured at a lone defect in a bulk crystal. They are of the same bond at a surface, at an interface or in a film, where its strain, screening and charge differ. Our shift was too large in 13 of the 14 where our defect was charged (mostly O–H), and too small in 15 of the 22 where it was neutral. On 6 shifts between two forms of a guest, mostly in heavily doped or implanted samples, r²SCAN's mean miss was 2.55 eV (89%), with every sign right. Most of that miss is from two shifts in SiO₂ between forms of opposite charge, which it made about 2.5 times too large.", "known_error": "In our tests in r²SCAN, a cell about twice as large moved 35 shifts at 16 charged defects by a mean 0.02 eV (1.5% of their mean size) and at most 0.08, and 12 shifts at 6 neutral ones by a mean 0.04 eV (6%) and at most 0.15, at a deep defect in silicon. A cutoff of 600 eV with harder PAW files for the light elements moved 20 shifts by a mean 0.01 eV (0.7%). Like atoms' core levels in the perfect cells differ by up to 0.04 eV, and mostly by under 0.01, so a shift of under 0.1 eV means little. Searching 61 defects again, with three times the random moves, found a lower state at 7 of their 183 stable charges (4%).", "notes": ["With one k-point, atoms that should be alike beside a deep defect in silicon can differ in their places and shifts, and the most shifted of them is the one given. This host's narrow gap probably gives it the same error."], "lines": [{"line": "O 1s", "atom": "O1", "which": "the defect's own O", "neighbours_in_r²SCAN": "2 Ge at 1.77 to 1.81 Å", "Bader_charge_in_r²SCAN_e": -1.21, "against": "the line of O_i(0) in the same crystal", "shift_eV": {"r²SCAN": 0.02, "HSE06": 0.01, "PBEsol": 0.01}, "agreement_between_methods": "The three methods agree that it's within 0.1 eV of zero. They span 0.01 eV.", "parts_in_r²SCAN_eV": {"initial_state": 0.03, "screening": -0.01}, "alignment_and_images_included_in_r²SCAN_eV": -0.17, "reference_sites_in_r²SCAN": [{"neighbours": "2 Ge at 1.79 Å", "Bader_charge_e": -1.22}]}, {"line": "N 1s", "atom": "N2", "which": "the defect's own N", "neighbours_in_r²SCAN": "3 Ge at 1.90 to 1.95 Å", "Bader_charge_in_r²SCAN_e": -1.41, "against": "the line of N_Ge(-1) in the same crystal", "shift_eV": {"r²SCAN": -0.09, "HSE06": -0.09, "PBEsol": -0.08}, "agreement_between_methods": "The three methods agree that it's within 0.1 eV of zero. They span 0.01 eV.", "parts_in_r²SCAN_eV": {"initial_state": -0.2, "screening": 0.11}, "alignment_and_images_included_in_r²SCAN_eV": 0.01, "reference_sites_in_r²SCAN": [{"neighbours": "3 Ge at 1.94 to 1.95 Å", "Bader_charge_e": -1.38}]}, {"line": "Ge 2p", "atom": "Ge3", "which": "the Ge whose bonds the defect changes most, or one of several such, which is on or near a site of its own, 1.8 Å from the nearest part of the defect", "neighbours_in_r²SCAN": "1 O at 1.77 Å, 1 N at 1.90 Å and 2 Ge at 2.44 to 2.53 Å", "Bader_charge_in_r²SCAN_e": 1.07, "against": "the line of Ge in the perfect crystal", "shift_eV": {"r²SCAN": 0.47, "HSE06": 0.48, "PBEsol": 0.4}, "agreement_between_methods": "The three methods agree on the sign. They span 0.08 eV, or 18% of their mean size.", "parts_in_r²SCAN_eV": {"initial_state": 0.04, "screening": 0.43}, "alignment_and_images_included_in_r²SCAN_eV": -0.16, "reference_sites_in_r²SCAN": [{"neighbours": "4 Ge at 2.45 Å", "Bader_charge_e": 0.0}]}], "structure_in_r²SCAN": {"shape": "One O lies between the sites, with 2 Ge at 1.77 to 1.81 Å. One N lies 0.96 Å from a 4-fold site of Ge, with 3 Ge at 1.90 to 1.95 Å. Those two atoms are 2.76 Å apart. Of the host's other atoms, these have drawn apart: Ge–Ge from 2.45 to 3.35 Å.", "largest_force_eV_per_Å": 0.03, "triplet_above_the_closed_shell_at_this_structure_and_k_point_eV": 0.66, "references": {"N_Ge(-1)": "One N lies 0.86 Å from a 4-fold site of Ge, with 3 Ge at 1.94 to 1.95 Å.", "O_i(0)": "One O lies between the sites, with 2 Ge at 1.79 Å. Of the host's other atoms, these have drawn apart: Ge–Ge from 2.45 to 3.36 Å."}, "primitive_cell_Å": ["0.0000 2.8289 -2.8289", "-2.8285 -2.8288 0.0000", "0.0000 2.8289 2.8289"], "supercell_matrix": [[3, 6, 3], [3, 0, 3], [3, 0, -3]], "nearest_image_Å": 17}, "run_times": ["r²SCAN relaxation in VASP, with core levels and a triplet's single point, 2 runs (216 to 217 atoms): 1,896 to 2,940 s each on 16 vCPUs (AMD EPYC).", "r²SCAN relaxation of the perfect cell in VASP, with core levels (216 atoms): 403 s on 16 vCPUs (AMD EPYC).", "r²SCAN relaxation in VASP, with no result: 1,777 s on 16 vCPUs (Intel Xeon).", "r²SCAN relaxation in VASP, with core levels and a triplet's single point (217 atoms): 1,812 s on 32 vCPUs (AMD EPYC).", "r²SCAN single point in VASP, and its Bader charges in critic2, 4 runs (216 to 217 atoms): 897 to 1,463 s each on 16 vCPUs (AMD EPYC).", "r²SCAN single points without a core hole and with each, in VASP, from a semilocal warm-up, 5 runs (216 to 217 atoms): 807 to 2,596 s each on 16 vCPUs (AMD EPYC, Intel Xeon).", "HSE06 single point without a core hole, in VASP, from a semilocal warm-up, 6 runs (216 to 217 atoms): 1,335 to 3,351 s each on 16 vCPUs (AMD EPYC, Intel Xeon).", "HSE06 single point with a core hole, in VASP, from a semilocal warm-up, 6 runs (216 to 217 atoms): 1,995 to 2,595 s each on 16 vCPUs (AMD EPYC).", "PBEsol single points without a core hole and with each, in VASP, from a semilocal warm-up, 5 runs (216 to 217 atoms): 379 to 1,022 s each on 16 vCPUs (AMD EPYC).", "PBEsol single point without a core hole, in VASP, from a semilocal warm-up (216 atoms): 180 s on 16 vCPUs (AMD EPYC)."]}